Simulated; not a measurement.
{"formula": "Sr5Si2N6", "space_group": "C2/m", "property": "orbital make-up of the electronic states", "method": {"name": "r²SCAN, with Löwdin's projections of the states", "program": "our DFT code", "known_error": "In our tests on 61 crystals, our DFT code and VASP agreed within 0.05 eV on a centre and 1 point on a share nine times in ten, but another choice of orbitals often changes a share by 10 to 60% of itself, and typically moves a centre by 0.1 eV, or by 0.3 for an early metal's d and 0.7 for a metal's p."}, "notes": ["Our DFT code projects the states on free atoms' orbitals, made orthogonal by Löwdin's method, and our own script averages over energy, so counts and shares are approximate.", "A shell's centre is the mean energy of the middle 80% of its filled states, over all its element's atoms, and its marks are the means around their 10% and 90% points. Its count includes its share of the bonds, so a formally empty shell has one too.", "What a shell has below the lowest energy that is counted, as in the 2s bands of N, O and F, is left out, so its count can be short.", "Energies are from the valence-band top, and states are counted down to −12 eV. A shell may have gaps between its marks, so its centre is a mean and needn't be a level. Weight in a distant band can pull a mark far out, and the centre too.", "The shares of the highest filled and the lowest empty state are means over any states that are degenerate with them. Those within 0.3 eV can differ, since a flatter band nearby can outweigh that state.", "The rest of the states lies in shells that aren't named, such as most elements' outer s, or in no orbital, as between the atoms. At the lowest empty state it is so large that the named shells are a poor description. Most metals' empty p shells aren't projected on, so their neighbours' counts and shares take in part of that weight.", "The empty d shell of Sr is projected on for the shares, and not for the counts.", "The d shell of Sr is wide enough to take in part of the neighbours' states, so its weight in the filled states can be too high.", "The remaining notes are on the crystal's structure and ground state.", "The gap in r²SCAN is typically 20 to 30% too narrow, by our tests."], "structure": {"cell": {"a": 6.623, "b": 10.349, "c": 12.771, "beta": 100.88}, "sites": [["Sr", "4g", 0, 0.1879, 0], ["Sr", "4h", 0, 0.2352, 0.5], ["Sr", "4i", 0.0945, 0, 0.7029], ["Sr", "8j", 0.0589, 0.3274, 0.7639], ["Si", "4i", 0.3334, 0, 0.4306], ["Si", "4i", 0.3533, 0, 0.9263], ["N", "4i", 0.3671, 0, 0.0677], ["N", "4i", 0.3932, 0, 0.5767], ["N", "8j", 0.2103, 0.1394, 0.3736], ["N", "8j", 0.247, 0.1417, 0.8648]], "relaxed_in": "r²SCAN", "starting_structure": "a guess, made by putting other elements into another crystal's structure, and relaxing or resizing it with learned potentials"}, "values": {"filled_shells": {"Si 3p": {"electrons_per_atom": 1.1, "centre_eV": -3.56, "lower_mark_eV": -4.5, "upper_mark_eV": -2.1}, "N 2p": {"electrons_per_atom": 4.7, "centre_eV": -1.9, "lower_mark_eV": -4.6, "upper_mark_eV": -0.5}}, "shares_within_0.3_eV_of_the_valence_band_top_percent": {"N 2p": 86, "Sr 4d": 10, "the rest": 4}, "shares_within_0.3_eV_of_the_conduction_band_bottom_percent": {"Sr 4d": 73, "N 2p": 6, "Si 3p": 2, "the rest": 19}, "shares_of_the_highest_filled_state_percent": {"N 2p": 90, "Sr 4d": 7, "the rest": 3}, "shares_of_the_lowest_empty_state_percent": {"Sr 4d": 29, "N 2p": 4, "the rest": 67}}, "ground_state": {"method": "r²SCAN", "program": "our DFT code", "energy_above_hull_meV_per_atom": 21, "magnetic_order": "none"}, "notes_on_the_results": {"notes": ["The remaining notes are on the crystal's structure and ground state.", "The crystal lies 21 meV per atom above another structure of this formula, one from the Materials Project in space group C2/c."]}, "run_times": {"this_property": ["Our DFT code, r²SCAN single point with density of states, 2 runs (26 atoms, 75 k-points, 500-point k-mesh for the density of states): 56 to 62 s each on 16 vCPUs (AMD EPYC).", "Of these, the runs added for the analysis of the shells (methods run: r²SCAN) used 15 vCPU-minutes.", "Of these, the runs added for the analysis of the band edges (methods run: r²SCAN) used 17 vCPU-minutes.", "A calculation may also rest on runs that weren't added for it."]}}